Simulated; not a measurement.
{"formula": "Na3GeTe3", "space_group": "P2_1/c", "property": "lattice thermal conductivity", "of": {"temperature_K": 600}, "method": {"name": "the phonons' Boltzmann equation with three-phonon, four-phonon and isotope scattering, and wave-like tunnelling between branches, on forces from r²SCAN+rVV10", "program": "The DFT code, phono3py 4.13 and FourPhonon 1.3, with our own scripts for the force constants", "known_error": "In our tests near 300 K, some in PBEsol, crystals that were too anharmonic for this method or had imaginary modes came out at 0.3 to 4 times the measured value."}, "notes": ["The crystal is taken as perfectly ordered, and any mixing of its elements on one kind of site, as in a solid solution, would usually lower the conductivity, and greatly if their masses differ widely.", "An element's sites are numbered in the order in which the structure lists them.", "Wavevectors q are in the reciprocal axes of the conventional cell.", "The values leave out spin–orbit coupling.", "The remaining notes are on the crystal's structure and ground state.", "The gap in r²SCAN+rVV10 is typically 20 to 30% too narrow, by our tests."], "caution": "Some of these results are doubtful; see the notes after them.", "values": {"conductivity_W_per_m_K": null}, "structure": {"cell": {"a": 8.829, "b": 12.828, "c": 8.876, "beta": 119.94}, "sites": [["Na", "4e", 0.0066, 0.1539, 0.0236], ["Na", "4e", 0.232, 0.0606, 0.528], ["Na", "4e", 0.4677, 0.7284, 0.2198], ["Ge", "4e", 0.3471, 0.0096, 0.9647], ["Te", "4e", 0.1586, 0.6244, 0.2282], ["Te", "4e", 0.2501, 0.1987, 0.8641], ["Te", "4e", 0.3413, 0.529, 0.7464]], "relaxed_in": "r²SCAN+rVV10", "starting_structure": "a calculated one from the Materials Project"}, "ground_state": {"method": "r²SCAN+rVV10", "program": "dft", "energy_above_hull_meV_per_atom": 11, "magnetic_order": "none"}, "notes_on_the_results": {"notes": ["The conductivity isn't settled, since in displacements as large as thermal motion's at 600 K the cubic forces are 34.1% of the harmonic ones, and we trust force constants of the lattice at rest only up to 30%. The fitted force constants give no imaginary phonon.", "Its phonons' widths are on average 37.9% of their frequencies, counting none as over 100%, where we trust this perturbation theory only up to 8%. Without four-phonon scattering, whose calculated rates are unsure once they are so high, the mean width would be 19.1%. The solution itself came to 0.21 W/(m K), as a mean over directions. That and the figures below may be far off, and count as no values. In our tests, crystals that were too anharmonic mostly came out at 0.4 to 0.9 times their measured conductivities, but CuI at 4 times. The force constants were fitted to the forces in 70 randomly displaced supercells, with Born charges found by perturbation theory with r²SCAN.", "By direction, the solution came to 0.23 W/(m K) along a, 0.20 along b and 0.21 along c, and its principal values are 0.20, 0.21 and 0.23. The lowest lies along b.", "The heat capacity is 1.32 MJ/(m³ K). In displacements as large as classical thermal motion's, the cubic forces are 34% of the harmonic ones. The strongest bonds set that figure, which says little of a loosely held atom. Over all the modes, most of which carry little heat, the phonons' widths are on average 37.9% of their frequencies, and would be 19.1% without four-phonon scattering. Four-phonon collisions make 36% of the scattering of those that carry the heat.", "Half of the heat is carried by phonons below 19 cm⁻¹, and nine tenths below 73, in a spectrum that reaches 272 and whose widest gap runs from 243 to 270. Half is carried by free paths of over 2.4 nm, in modes that hold 0.40% of the heat capacity. Half is carried by phonons that are faster than 1.3 km/s, and half by those that live longer than 1.3 ps. These medians follow whichever modes still carry the heat, so more scattering can raise them.", "By frequency, in steps of 20 cm⁻¹ from zero, the shares of the heat are 51, 30, 7, 4, 2, 0, 1, 0 and 1%, with 4% above 180. By branch, counted from the lowest at each wavevector, the first 6 carry 20, 23, 12, 15, 2 and 2%, and the other 78 together 25%.", "These are the 8 modes with the largest shares of the heat on this mesh of 175 wavevectors, each with its number of equivalent wavevectors, its frequency, speed and lifetime, and their joint share: branch 4 at q = (1/7, 0, 0), ×2, 19 cm⁻¹, 3.0 km/s, 3.4 ps, 6.9%; branch 2 at q = (1/7, 1/5, 0), ×4, 13 cm⁻¹, 1.5 km/s, 3.9 ps, 3.4%; branch 2 at q = (0, 1/5, 0), ×2, 9 cm⁻¹, 1.8 km/s, 5.8 ps, 3.2%; branch 4 at q = (1/7, 1/5, 0), ×4, 24 cm⁻¹, 2.6 km/s, 1.3 ps, 3.2%; branch 2 at q = (1/7, 0, −1/5), ×2, 12 cm⁻¹, 1.4 km/s, 5.3 ps, 3.1%; branch 2 at q = (1/7, 0, 0), ×2, 11 cm⁻¹, 1.7 km/s, 4.8 ps, 3.1%; branch 3 at q = (0, 1/5, 0), ×2, 14 cm⁻¹, 2.2 km/s, 3.0 ps, 2.7%; branch 1 at q = (1/7, 0, 0), ×2, 9 cm⁻¹, 1.5 km/s, 5.4 ps, 2.6%. The modes nearest Γ also stand for the longer waves that the mesh misses, so their shares, and those of the lowest frequencies, depend on the mesh. The four-phonon rates are sampled at random, so the lifetime and share of a mode that is scattered mostly that way can be far off.", "It would be 13% higher without four-phonon scattering, the same with one isotope of each element, and the same by relaxation times. Tunnelling between modes gives 80% of it, or 0.17 W/(m K), which is left out of the shares of the heat above. Our own correction for the longest sound waves, which phono3py's mesh samples poorly, gives 4% of the conductivity. In grains of 100 nm, whose walls scatter every phonon, it is 0.21 W/(m K), or 100% as much. That includes 0.17 W/(m K) of tunnelling, which was calculated again with the walls' scattering added to the modes' widths. Of the heat in those grains, tunnelling aside, half is carried below 20 cm⁻¹ and nine tenths below 75, and the lowest three branches carry 54%. With tunnelling, the conductivity within such a grain is 0.23 W/(m K) along a, 0.20 along b and 0.21 along c. Tunnelling isn't calculated again for the mean values without four-phonon scattering and with one isotope of each element, but is held at 0.17 W/(m K).", "By the fitted force constants, the lowest optical mode at Γ is 16 cm⁻¹, with 80% of its kinetic energy on Te (56% on Te1 and 22% on Te3) and 10% on Na; and the lowest mode of the waves that double the cell, at q = (0, 1/2, 0), is 13 cm⁻¹, moving the atoms mostly along c, with 76% of its kinetic energy on Te (41% on Te1 and 23% on Te3), 12% on Na and 12% on Ge. Under 40 cm⁻¹ the fit can be off by tens of cm⁻¹, and can hide a weak instability. A mode can be low because its atoms are heavy, so these shares needn't show which atom is held most loosely.", "At 600 K its phonons are strongly damped. Heat then also shifts their frequencies, which is left out, and can change the value by a third or more.", "A separate calculation of its harmonic spectrum, by frozen waves, found no imaginary mode at its own wavevectors.", "The remaining notes are on the crystal's structure and ground state.", "Learned potentials relaxed some other structures of this formula and put them higher, and DFT didn't calculate them, so one may still be lower."]}, "run_times": {"this_property": ["Drawing of randomly displaced supercells: 4 s on 4 vCPUs (AMD EPYC).", "r²SCAN+rVV10 single point, 74 runs: from 8 s (84 atoms, 2 k-points) to 3.8 min (140 atoms, 2×2×2 k-mesh) on 16 vCPUs, summing to 66 min.", "r²SCAN DFPT permittivity and Born charges with their ground state (28 atoms, 3×3×3 k-mesh, further k-points of its own for the field's response): 2.5 min on 16 vCPUs (AMD EPYC).", "phono3py and FourPhonon, phonon Boltzmann transport with three-phonon scattering and randomly sampled four-phonon processes, after a fit of force constants to given forces (28 atoms, 175 three-phonon q-points): 7.7 min on 16 vCPUs (AMD EPYC).", "Together these used 20 vCPU-hours."]}}